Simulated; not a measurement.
{"formula": "C6H4BCl3N2Se", "space_group": "C2/m", "property": "refractive index and optical absorption", "method": {"name": "r²SCAN+rVV10 by independent particles, moved to HSE06's gap, without excitons, local fields, phonons or spin–orbit coupling", "program": "dft", "known_error": "In our tests on three crystals of molecules or rare-gas atoms the refractive index was 6 to 9% too high, partly because their relaxed cells are denser than the measured ones."}, "notes": ["Local fields, which are strong in a molecule or a molecular ion, would lower the index most along its bonds, and can halve the birefringence.", "The onsets rest on HSE06's gap, which is too narrow in such crystals, and leave out excitons, which lower a real edge and so take back much of that error, or reverse it. In our two tests, that gap lay 0.3 and 0.4 eV above the measured edge of absorption.", "Coordinates of k are in the reciprocal axes of the conventional cell."], "caution": "The crystal's structure or ground state is in some doubt; see the notes after the results.", "structure": {"cell": {"a": 15.213, "b": 7.127, "c": 9.992, "beta": 118.51}, "sites": [["C", "4i", 0.129, 0, 0.4302], ["C", "4i", 0.1479, 0, 0.3044], ["C", "4i", 0.2087, 0, 0.5738], ["C", "4i", 0.2498, 0, 0.3311], ["C", "4i", 0.3086, 0, 0.5985], ["C", "4i", 0.3304, 0, 0.4803], ["H", "4i", 0.0529, 0, 0.411], ["H", "4i", 0.1951, 0, 0.6707], ["H", "4i", 0.3698, 0, 0.7143], ["H", "4i", 0.4068, 0, 0.5007], ["B", "4i", 0.351, 0, 0.1831], ["N", "4i", 0.0769, 0, 0.1585], ["N", "4i", 0.2556, 0, 0.201], ["Se", "4i", 0.1306, 0, 0.0366], ["Cl", "4i", 0.3098, 0, 0.9751], ["Cl", "8j", 0.0741, 0.2878, 0.7262]], "relaxed_in": "r²SCAN+rVV10", "starting_structure": "a measured one from the Crystallography Open Database"}, "values": {"refractive_index_at_long_wavelengths": 1.97, "electronic_permittivity": 3.87, "refractive_index_at_589_nm": 2.14, "refractive_index_at_589_nm_by_polarisation": {"along b": 1.68, "at 6° from a": 2.14, "nearly perpendicular to the ab plane": 2.52}, "birefringence_at_long_wavelengths": 0.597, "birefringence_at_589_nm": 0.841, "abbe_number": null, "onset_of_direct_absorption_at_1_per_μm_eV": 2.38, "onset_above_band_gap_eV": 0.05, "onset_of_direct_absorption_at_10_per_μm_eV": 3.0, "direct_absorption_at_589_nm_per_μm": 0, "efficiency_of_an_ideal_solar_cell_0.5_μm_thick_by_direct_absorption_percent": 14.1}, "ground_state": {"method": "r²SCAN+rVV10", "program": "dft", "energy_above_hull_meV_per_atom": 269, "magnetic_order": "none"}, "notes_on_the_results": {"notes": ["Every transition is moved up by 0.61 eV, which makes the least direct gap 2.37 eV, as in HSE06. The band gap in HSE06 is 2.33 eV, and without phonons nothing is absorbed between the two.", "The transition across r²SCAN+rVV10's least direct gap, at the zone-boundary point k = (0, 0, 0.5), is weak: its Kane energy 2|p|²/m is 0.22 eV, as a mean over polarisations. The first transition at that point whose mean Kane energy is 1 eV or more lies 0.73 eV higher.", "Some polarisation reaches 1 per μm at 2.37 eV, and at 3.27 eV all of them do, a spread of 0.90 eV. The first polarisation lies at 17° from a and the last along b, 90° apart.", "Up to 9 eV, the mean ε₂, smoothed by 0.1 eV, has peaks of 4.3 at 3.4 eV, 4.3 at 6.0 eV, 2.0 at 7.5 eV and 2.7 at 8.6 eV.", "The mean index rises by 0.1690 from 656 to 486 nm, for an Abbe number of 6.8, which doesn't count, since the crystal absorbs at or near those wavelengths.", "Sunlight (AM1.5G) offers 8.5 mA/cm² above the band gap of 2.33 eV, of which a film 500 nm thick on a mirror, with no reflection at its front, absorbs 7.6. With only the radiative loss of a perfect absorber with that gap, a film's efficiency would be 14.1%.", "The remaining notes are on the crystal's structure and ground state.", "In our tests on crystals of molecules, so narrow a gap in r²SCAN+rVV10 was typically 25 to 40% narrower than HSE06's, which may itself be too narrow."]}, "run_times": {"this_property": ["HSE06 single point with band energies (34 atoms, 30 k-points, bands at 6 k-points): 29 s on 32 vCPUs (AMD EPYC).", "r²SCAN+rVV10 single point with independent-particle optics (34 atoms, 36 k-points, 180 bands, k·p interpolation between the k-points): 24 s on 16 vCPUs (AMD EPYC).", "r²SCAN+rVV10 single point with independent-particle optics (34 atoms, 36 k-points, 1 k-point for the optics, 49 empty bands): 19 s on 16 vCPUs (AMD EPYC).", "Together these used 27 vCPU-minutes."]}}